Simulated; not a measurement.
{"formula": "BaPb2F6", "space_group": "C2/m", "property": "spin–orbit splittings at the band edges", "method": {"name": "r²SCAN with spin–orbit coupling", "program": "dft", "known_error": "In our tests on 11 semiconductors with no atom heavier than tellurium, r²SCAN's split-off energies were typically 5% under the measured ones (in Carrier and Wei, arXiv:cond-mat/0403409), while its gaps are usually too narrow, and its spin splittings have had only one test against measurement (Sakano et al., arXiv:1205.3005)."}, "notes": ["The bands, and so the gap, were made self-consistent with spin–orbit coupling, with no atom moved.", "The crystal has an inversion, which with time reversal keeps every level twofold, so no band's spins are split.", "Coordinates of k are in the reciprocal axes of the conventional cell.", "The remaining notes are on the crystal's structure and ground state.", "Without spin–orbit coupling, the gap in r²SCAN of a halide of Tl or Pb is typically about 10% too narrow.", "With spin–orbit coupling a gap in r²SCAN is usually too narrow, so it needn't be nearer the real one than the gap without."], "values": {"r²SCAN_gap_without_the_coupling_eV": 4.31, "r²SCAN_gap_with_the_coupling_eV": 3.98, "valence_top_at": "near k = (0, 0.47, 0)", "conduction_bottom_at": "zone-boundary point k = (0.5, 0.5, −0.5)", "valence_spin_splitting_meV": 0, "valence_spin_splitting_coefficient_α_eV_Å": 0, "conduction_spin_splitting_meV": 0, "conduction_spin_splitting_coefficient_α_eV_Å": 0}, "structure": {"cell": {"a": 12.828, "b": 4.463, "c": 8.21, "beta": 121.99}, "sites": [["Ba", "2a", 0, 0, 0], ["Pb", "4i", 0.1788, 0, 0.6232], ["F", "4i", 0.0226, 0, 0.7023], ["F", "4i", 0.2381, 0, 0.3665], ["F", "4i", 0.3659, 0, 0.9166]], "relaxed_in": "r²SCAN", "starting_structure": "a calculated one from the Alexandria database"}, "ground_state": {"method": "r²SCAN", "program": "dft", "energy_above_hull_meV_per_atom": 101, "magnetic_order": "none"}, "notes_on_the_results": {"notes": ["Without the coupling, neither edge is a threefold level that lies clear of the other bands, so no split-off energy is given."]}, "run_times": {"this_property": ["r²SCAN+SOC single point with band energies (9 atoms, 45 k-points, with a search for the band edges over many further k-points): 13 s on 16 vCPUs (Intel Xeon)."]}}